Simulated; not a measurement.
{"formula": "TlRuF5", "space_group": "C2/c", "property": "band gap", "method": {"name": "HSE06, without phonons or spin–orbit coupling", "program": "dft", "known_error": "In our one test on a magnet of a 4d or 5d metal HSE06's gap was about 2 eV wider than the measured one, and in 44 magnetic insulators of 3d metals it missed by 0.7 eV on average."}, "notes": ["Whether the gap is direct is judged in the zone of the magnetic cell, which is twice as large as the crystal's primitive cell and folds its bands.", "Spin–orbit coupling, which is left out, may change this gap.", "The remaining notes are on the crystal's structure and ground state.", "The magnetic orders were compared without spin–orbit coupling, which is strong on Ru, and can change which is lowest.", "r²SCAN can choose the wrong magnetic order, or give one to a crystal that really has none."], "caution": "The crystal's structure or ground state is in some doubt; see the notes after the results.", "structure": {"cell": {"a": 7.913, "b": 7.737, "c": 7.468, "beta": 94.14}, "sites": [["Tl", "4e", 0, 0.5157, 0.25], ["Ru", "4a", 0, 0, 0], ["F", "4e", 0, -0.0895, 0.25], ["F", "8f", 0.0741, 0.2274, 0.0743], ["F", "8f", 0.2295, 0.061, 0.4936]], "relaxed_in": "r²SCAN", "starting_structure": "a calculated one from the Alexandria database"}, "values": {"band_gap_eV": 2.37, "gap_type": "indirect", "least_direct_gap_eV": 2.42, "band_gap_with_spin_orbit_eV": null}, "ground_state": {"method": "r²SCAN", "program": "dft", "energy_above_hull_meV_per_atom": 12, "band_gap_eV": 0.66, "band_gap_with_spin_orbit_eV": 0.65, "magnetic_order": "antiferromagnetic"}, "notes_on_the_results": {"notes": ["HSE06 with spin–orbit coupling isn't set up here for magnets. The change that the coupling makes in r²SCAN would leave a gap of 2.36 eV, but what it does to this partly filled shell there needn't hold in HSE06.", "The remaining notes are on the crystal's structure and ground state.", "The crystal's relaxation moved far from the starting structure.", "Against the structure on which the magnetic orders were first compared, the lowest one's relaxation strains the crystal by up to 2.1% and shifts atoms by up to 0.07 Å."]}, "run_times": {"this_property": ["HSE06 single point with band energies (28 atoms, 3×3×3 k-mesh, bands at 9 k-points, spin-polarised): 1.9 min on 16 vCPUs (AMD EPYC)."]}}